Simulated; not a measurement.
{"formula": "Tl3Ce3PaS8", "space_group": "R-3m", "property": "magnetic ground state among collinear orders", "method": {"name": "r²SCAN+rVV10", "program": "dft", "known_error": "On compounds of Ce, Yb and the actinides in our tests, it told rightly whether a magnet has a net moment or is an antiferromagnet in 29 of 41, and gave moments to 30 of 43 that have no magnetic order. Its competing phases and elements may have used any of our builds. Put on one zero, their energies agreed within 0.13 meV per atom in nine of ten, but about one magnetic run in fifty ended in another state."}, "notes": ["The moments are spins alone, and a site's is that within a sphere whose radius is about 0.4 of its atom's shortest bond.", "The values with spin–orbit coupling rest on a further run, with no atom moved and the spins started along c. All the others leave it out. A small change in Ce's spin doesn't show that the coupling matters little.", "Few compounds of Pa have been made, so a missing competing phase is likelier than usual.", "r²SCAN leaves the 4f electron of trivalent Ce at the Fermi level, which can make an insulator a metal. A partly filled 4f shell has several states in r²SCAN, and a calculation can end in one that is up to 0.1 eV per atom above the lowest.", "A partly filled 5f shell has several states in r²SCAN, and a calculation can end in one that is up to 0.1 eV per atom above the lowest, with another gap and another ranking of the magnetic orders.", "The moments on protactinium are the spins alone, without the orbital moment, which opposes the spin and is usually as large or larger. The real moments on protactinium, and their order, may be quite different, or they may vanish.", "The fillings of the 5f orbitals in these states weren't compared, so some of the difference between them may not be a coupling of the spins.", "r²SCAN puts the filled 5f levels of protactinium too high and the empty ones too low, so the real gap may be much wider than r²SCAN's.", "With spin–orbit coupling a gap in r²SCAN+rVV10 is usually too narrow, so it needn't be nearer the real one than the gap without.", "The moment on Ce is the spin alone, without the orbital moment, which opposes the spin and is usually larger."], "caution": "Some of these results are doubtful; see the notes after them.", "values": {"magnetic_order": "antiferromagnetic", "kind_of_order_is_decided_in_this_method": false, "net_moment_μB_per_formula_unit": 0.0, "site_moments_μB": {"Ce": [1.0, -1.0], "Pa": [0.87, -0.87]}, "with_spin_orbit": {"sizes_of_spin_moments_μB": {"Ce": 0.99, "Pa": 0.77}}, "without_it_on_the_same_k_points": {"sizes_of_spin_moments_μB": {"Ce": 1.0, "Pa": 0.87}}, "list_of_orders": [{"order": "the ground state's order (spins opposed in none of the Ce–Ce pairs at 4.18 Å, all at 7.76 Å and none of the Ce–Pa pairs at 4.18 Å)", "energy_meV_per_magnetic_atom": -86}, {"order": "spins opposed in 2/3 of the Ce–Ce pairs at 4.18 Å, 2/3 at 7.76 Å and 1/3 of the Ce–Pa pairs at 4.18 Å", "energy_meV_per_magnetic_atom": -84}, {"order": "spins opposed in 2/3 of the Ce–Ce pairs at 4.18 Å, 2/3 at 7.76 Å and 2/3 of the Ce–Pa pairs at 4.18 Å", "energy_meV_per_magnetic_atom": -70}, {"order": "parallel spins", "energy_meV_per_magnetic_atom": 0}]}, "structure": {"cell": {"a": 8.352, "c": 22.153}, "sites": [["Tl", "9d", 0.5, 0, 0.5], ["Ce", "9e", 0.5, 0, 0], ["Pa", "3a", 0, 0, 0], ["S", "6c", 0, 0, 0.2651], ["S", "18h", 0.1598, 0.8402, 0.0666]], "relaxed_in": "r²SCAN+rVV10", "starting_structure": "a calculated one from the Alexandria database"}, "ground_state": {"method": "r²SCAN+rVV10", "program": "dft", "energy_above_hull_meV_per_atom": 49}, "notes_on_the_results": {"notes": ["Its opposed spins lie so far apart that its lead over parallel ones probably comes from another filling of the orbitals, and not from their coupling, so the kind of order isn't decided.", "By their coarse meshes of k-points, the list's energies can be several meV off.", "Pa spins are parallel out to 8.35 Å, and opposed in all of the Pa–Pa pairs at 8.82 Å and in all at 12.15 Å. Ce spins are parallel out to 7.23 Å, and opposed in all of the Ce–Ce pairs at 7.77 Å and in none at 8.35 Å. The spins form alternating (001) layers, 7.4 Å apart.", "This is the lowest state found from seven collinear starts. The list's distances and energies, per Ce or Pa atom, are from rougher runs with fewer k-points, on the structure relaxed from parallel spins. With the two compared states relaxed and with the full k-points, this state lies 42 meV per Ce or Pa atom below parallel spins. The list leaves out further states, from +3.1 up.", "The ground state's band edges weren't searched for again with spin–orbit coupling, so its gap with that may be too wide."]}}